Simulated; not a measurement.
{"formula": "Y2Ni3Ru", "space_group": "R-3m", "property": "relaxed structure and formation energy", "method": {"name": "r²SCAN", "program": "dft", "known_error": "On alloys and other crystals with few anions or none in our tests, it missed measured formation enthalpies by 0.05 eV per atom and volumes by 1.5% on average. Its competing phases and elements may have used any of our builds. Put on one zero, their energies agreed within 0.13 meV per atom in nine of ten, but about one magnetic run in fifty ended in another state."}, "notes": ["A learned potential took the relaxation's first steps, and DFT finished it. No distortion of lower symmetry was looked for, except any that an order of spins or orbitals brings, so the crystal may be unstable against one.", "The hull is built from a list of measured and predicted phases of these elements, in the same method. Most of those were relaxed by a learned potential and then loosely by DFT, which in a few left the potential's cell as it was.", "In our tests the cohesive energies of 22 transition metals missed by 0.4 eV per atom on average, and a compound carries its elements' errors in proportion.", "The states at the Fermi level are averaged over about 0.1 eV.", "The formation energy is relative to hcp Y (ferromagnetic in r²SCAN, unlike the real metal; the moments lower that metal by about 40 meV per Y atom), ferromagnetic fcc Ni and hcp Ru.", "Our list of phases has no other structure of this formula, so none was compared."], "structure": {"cell": {"a": 5.042, "c": 12.816}, "sites": [["Y", "6c", 0, 0, 0.3758], ["Ni", "9d", 0.5, 0, 0.5], ["Ru", "3a", 0, 0, 0]], "relaxed_in": "r²SCAN", "before_relaxation": {"source": "a calculated one from the Alexandria database", "space_group": "R-3m", "cell": {"a": 5.092, "c": 12.936}, "sites": [["Y", "6c", 0, 0, 0.3756], ["Ni", "9d", 0.5, 0, 0.5], ["Ru", "3a", 0, 0, 0]]}}, "values": {"formation_energy_eV_per_atom": -0.34, "energy_above_hull_meV_per_atom": 22, "cohesive_energy_eV_per_atom": 5.09, "band_gap_eV": 0.0, "states_at_fermi_level_per_eV_per_atom": 0.74, "unenhanced_sommerfeld_coefficient_mJ_per_K2_per_mol_of_atoms": 1.74, "density_g_per_cm3": 8.03, "volume_Å3_per_atom": 15.67, "magnetic_order": "none", "dimensions_of_bonding": 3, "is_polar": false, "nearest_neighbours_Å": {"Ni–Ni": 2.52, "Ni–Ru": 2.58, "Y–Ru": 2.96}, "neighbours": {"Y": "3 Ru at 2.96 Å, 9 Ni (6 at 2.98 and 3 at 3.05 Å) and 4 Y (3 at 3.11 and 1 at 3.18 Å)", "Ni": "4 Ni at 2.52 Å, 2 Ru at 2.58 Å and 6 Y (4 at 2.98 and 2 at 3.05 Å) [icosahedron]", "Ru": "6 Ni at 2.58 Å and 6 Y at 2.96 Å [icosahedron]"}, "lowest_mixture_of_other_formulas": [{"formula": "YNiRu", "space_group": "Imma", "share_of_atoms": 0.5, "formation_energy_eV_per_atom": -0.353, "structure_is_by_analogy": true}, {"formula": "Y15Ni32", "space_group": "F-43m", "share_of_atoms": 0.461, "formation_energy_eV_per_atom": -0.371, "structure_is_from": "the Materials Project"}, {"formula": "YNi", "space_group": "Pnma", "share_of_atoms": 0.039, "formation_energy_eV_per_atom": -0.374, "structure_is_from": "the Materials Project"}], "energy_above_that_mixture_meV_per_atom": 22}, "notes_on_the_results": {"notes": ["No lower state came from starting with parallel or opposed spins."]}, "run_times": {"relaxation_and_ground_state": ["The learned potential PET-OMat, first guess at the structure, which DFT may not use (6 atoms): 10 s on 4 vCPUs (AMD EPYC).", "r²SCAN single point, 11 runs: from 5 s (6 atoms, 7×7×7 k-mesh, light settings) to 21 s (12 atoms, 196 k-points, spin-polarised, light settings) on 4 vCPUs (AMD EPYC), summing to 1.8 min.", "r²SCAN single point, 3 runs (12 atoms, spin-polarised, light settings): from 14 s (196 k-points) to 21 s (256 k-points) on 16 vCPUs (AMD EPYC), summing to 55 s.", "r²SCAN relaxation (6 atoms, 432 k-points, 5 steps): 11 s on 4 vCPUs (AMD EPYC).", "r²SCAN single point with band energies (6 atoms, 8×8×8 k-mesh, bands at 247 k-points): 14 s on 4 vCPUs (AMD EPYC).", "Together these used 24 vCPU-minutes."]}}